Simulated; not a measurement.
{"formula": "LiMgSbO4", "space_group": "Imma", "property": "refractive index and optical absorption", "method": {"name": "r²SCAN by independent particles, moved to HSE06's gap, without excitons, local fields, phonons or spin–orbit coupling", "program": "dft", "known_error": "In our tests on 54 crystals with direct gaps over 1.2 eV, it missed the refractive index measured below the gap by 3% on average, while Abbe numbers were about a quarter too high, and absorption near the edge was often only half the measured."}, "notes": ["If p, d or f levels of Sb form a band edge, spin–orbit coupling mixes them, which can brighten a weak or forbidden transition, though not one that parity forbids, and can shrink the spread between polarisations.", "The remaining notes are on the crystal's structure and ground state.", "The gap in r²SCAN is typically 20 to 30% too narrow, by our tests."], "values": {"refractive_index_at_long_wavelengths": 1.76, "electronic_permittivity": 3.09, "refractive_index_at_589_nm": 1.78, "refractive_index_at_589_nm_by_polarisation": {"along a": 1.74, "along b": 1.8, "along c": 1.8}, "birefringence_at_long_wavelengths": 0.063, "birefringence_at_589_nm": 0.067, "abbe_number": 45, "onset_of_direct_absorption_at_1_per_μm_eV": 4.67, "onset_above_band_gap_eV": 0.23, "onset_of_direct_absorption_at_10_per_μm_eV": 5.64, "direct_absorption_at_589_nm_per_μm": 0, "efficiency_of_an_ideal_solar_cell_0.5_μm_thick_by_direct_absorption_percent": 0.0}, "structure": {"cell": {"a": 6.015, "b": 6.136, "c": 8.593}, "sites": [["Li", "4e", 0, 0.25, 0.6473], ["Mg", "4c", 0.25, 0.25, 0.25], ["Sb", "4a", 0, 0, 0], ["O", "8h", 0, 0.0199, 0.2249], ["O", "8i", 0.2249, 0.25, 0.0022]], "relaxed_in": "r²SCAN", "starting_structure": "a calculated one from the Alexandria database"}, "ground_state": {"method": "r²SCAN", "program": "dft", "energy_above_hull_meV_per_atom": 22, "magnetic_order": "none"}, "notes_on_the_results": {"notes": ["Every transition is moved up by 1.10 eV, which makes the least direct gap 4.63 eV, as in HSE06. The band gap in HSE06 is 4.44 eV, and without phonons nothing is absorbed between the two.", "The transition across r²SCAN's least direct gap, at Γ, is weak: its Kane energy 2|p|²/m is 0.99 eV, as a mean over polarisations (0.00 along a, 3.0 along b and 0.00 along c). That is summed over the 2 transitions within about 0.03 eV of the lowest. The first transition at that point whose mean Kane energy is 1 eV or more lies 0.05 eV higher.", "Some polarisation reaches 1 per μm at 4.65 eV, and at 4.99 eV all of them do, a spread of 0.35 eV. By axis, it is first reached at 4.67 eV along a, 4.65 eV along b and 4.99 eV along c.", "Up to 12 eV, the mean ε₂, smoothed by 0.1 eV, has peaks of 4.3 at 10.5 eV and 3.6 at 11.6 eV.", "The onsets share the error of HSE06's gap. In our tests on crystals other than halides to which it gave 4 to 6 eV, HSE06 missed 14 measured band gaps by 0.4 eV on average, nearly always too narrow, and 28 edges of absorption by as much, either way."]}, "run_times": {"this_property": ["HSE06 single point with band energies (14 atoms, 3×3×3 k-mesh, bands at 6 k-points): 10 s on 16 vCPUs (Intel Xeon).", "r²SCAN single point with independent-particle optics (14 atoms, 5×5×5 k-mesh, 90 bands, k·p interpolation between the k-points): 47 s on 4 vCPUs (Intel Xeon).", "r²SCAN single point with independent-particle optics (14 atoms, 5×5×5 k-mesh, 1 k-point for the optics, 23 empty bands): 11 s on 4 vCPUs (Intel Xeon).", "Together these used 6.5 vCPU-minutes."]}}